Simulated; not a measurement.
{"what": "the Sb 3d, O 1s and Si 2p XPS lines at a defect", "defect": "a dangling bond on Si, backed by two Si and one O", "passivant": "Sb in place of the Si", "place": "0.6 Å into the Si from interface 1, the upper (001) face of Si under SiO₂", "stack": "HfO₂/SiO₂ on Si(001)", "series": ["XPS lines: one dangling bond's passivants (at H102, a dangling bond on Si, backed by two Si and one O) in a stack of HfO₂/SiO₂ on Si(001), by the passivant", "XPS lines: Sb in place of the X (X is the site's own atom), at the dangling bond that H102 leaves in a stack of HfO₂/SiO₂ on Si(001), and in stacks of the same bonding, by the channel's share of Ge"], "model": "The clean cell has 289 atoms and is 10.9 × 10.9 Å in the plane. It repeats 16 Å of Si, 6 Å of amorphous SiO₂, 10 Å of amorphous HfO₂ and 6 Å of amorphous SiO₂, with no vacuum. The cell is a periodic stack of 16 Å of Si(001), at its own r²SCAN lattice in the plane, and 10 Å of amorphous HfO₂, of about 9.5 g/cm³, with 6 Å of amorphous SiO₂ between them on each side. The channel's two faces have 24 Si–O and 4 Si–H bonds, and 2 Si–Si between their own atoms. The film has just enough oxygen to close every shell. The learned potentials NEP89 and PET-MAD melted the film and cooled it over about 160 ps, with restraints that kept the faces' chosen bonds, the layers and a small dipole, and kept it from crystallising. It was chosen from several such quenches for a clean gap and a weak field in the channel, in r²SCAN. r²SCAN made and undid 24 defects in it, to let it settle, and relaxed its atoms and its period. A real interface has many local structures, and this is only one model.", "method": "XPS binding energies by ΔSCF in VASP 6.6.1, with plane waves to 420 eV and PAW potentials, in the screened hybrid HSE06, the meta-GGA r²SCAN and the GGA PBEsol, each self-consistent. A binding energy is the total energy with one core electron taken from one atom, less the ground state's, with the atoms held. The valence electrons relax about the hole. The hole is spherical and has no spin, and the other core electrons are frozen, so there are no multiplets, spin–orbit splittings, satellites or widths. The structures were relaxed beforehand in our DFT code's HSE06. The runs have the one k-point (¼, ¼, ¼). The electron leaves the cell, and the hole's periodic images are removed by this study's own solution of Komsa and Pasquarello's model, with the layers' calculated optical permittivities. That leaves a lone hole at its nearest interface, with the thick layer on each side going on for ever, and with any layer of under 8.5 Å between them as it is. No layer has free carriers. The defect has the lowest form that a search found near its site, from starts that were built by rule or proposed by learned potentials. It's named as it was built, and its bonds show what it became. Only a few of the added and near atoms have a hole. Most near ones were picked for a bond to an added atom or for the largest change of their potential in our DFT code, so they aren't typical. Each charge has the spin that a search for lower electronic states found in our DFT code, and keeps it with the hole. Of the charges that stayed at the defect, those given are up to three that HSE06 has lowest as the Fermi level crosses the gap of Si, with the one at its top, and the neutral one of a bare O vacancy. None under −4 was tried, and those over +4 only for some impurities and added protons. The defect's own images are removed by that model too, with static permittivities, and its cell is lined up with the clean stack at the far atoms. The PAW files are H, Hf_sv_GW, O, Sb_d_GW and Si_GW. VASP's warning from BRMIX comes once, as a charged cell's run starts from neutral atoms' densities, and is harmless there. Where mixing didn't settle, a run went on by direct minimisation, and any error from FEXCP is that first try's.", "known_errors": "Against measurements, this study's HSE06 values (r²SCAN's at metals) were off on average by 0.32 eV (28.4%) in 55 shifts of atoms at interfaces or defects (with the right sign in 50 of the 51 of 0.3 eV or more), 0.33 eV (12.1%) in 16 shifts between layers (with the right sign in 16 of the 16 of 0.3 eV or more) and 0.42 eV (42% of a typical shift of 1 eV) in 38 lines counted from another element's or from a metal's Fermi level. Our marks are 25% with nine right signs in ten for each of the first two groups, and 0.5 eV for the third. By those, the first misses. Without GeO₂'s values, whose miss led us to change Ge's PAW file, the first group was 0.29 eV (26.6%) off, and the first misses. 49 more measured values have no calculated one. A measured peak's assignment to a bonding is itself often inferred, and some were measured on another shell, as Ga's and Ge's 3d. Of the shifts in the first two groups, O's 12 were 0.50 eV (32.1%) off; Si's 36 were 0.20 eV (10.8%) off. As a test of the frozen core, HSE06's shifts between gas molecules were set against all-electron ΔSCF in PySCF: Sb 3d was, in one shift, 0.10 eV (3%) too large; O 1s was, on average over 15 shifts, 0.02 eV (1%) off; Si 2p was, on average over 5 shifts, 0.26 eV (12%) too large. In r²SCAN, a cell of twice the area moved six shifts in three clean stacks by up to 0.04 eV (4% of a shift of 1 eV), and a 4 × 4 mesh of k-points by up to 0.01. A shift between two layers includes this model's interface dipole. Its error can only be judged from the band offsets, which have the functional's own error too. In our DFT code's HSE06 its barrier for holes from Si into amorphous SiO₂, as a mean over its interfaces, is 0.61 eV (14%) under the median of 4 laboratories' measurements. In our DFT code's HSE06 its barrier for holes from amorphous HfO₂ into amorphous SiO₂, as a mean over its interfaces, is 0.54 eV (53%) under the median of 2 laboratories' measurements. Over this study's defects the size checks average 0.02, 0.03 and 0.07 eV at charges 0, ±1 and ±2 (about 9, 3 and 6% of the initial-state changes), though far-reaching forms have none. At ±3 and ±4, where few have one, the correction for the defect's images averages 0.4 eV (25%). No higher charge has one, so those are the least sure. ", "notes": ["A hole and its periodic images can pull an empty level under the filled ones, and the lowest state then has electrons in that level, which sudden photoemission need not put there. Where that happened or was likely, or the run didn't settle, the value is instead that of the state which direct minimisation reaches from the ground state's orbitals, with no empty bands, of which VASP warns. That is so in PBEsol for O212 in the clean stack and O142 in the clean stack, and in r²SCAN and PBEsol for O247 in the clean stack."], "conventions": "A shift is positive where the binding energy is higher, and counts from a layer's mean line in the clean stack: O 1s from that of the amorphous SiO₂ between interfaces 1 and 2 and Si 2p from that of the Si. A mean line is that of the layer's regular inner atoms, with their mean initial state and the mean screening of up to three of them. A shift's initial-state part is that of the core's Kohn–Sham level in the ground state, and its final-state part is the rest, which comes from how the hole is screened. Each binding energy is calculated as a difference from the same line in a gas, and put on an absolute scale by the measured O 1s at 539.9 eV in H₂O (as given in Huang, J. Chem. Theory Comput., 20, 7990, 2024) and Si 2p at 107.3 eV in SiH₄ (as given in Ozaki, arXiv:1607.05544, 2016). A shift uses no measured value. The valence edge of Si is its bulk's, at the layer's middle in the clean stack, in each functional's own bands, and a crystal's includes spin–orbit coupling. Its distance from this cell's last filled level is our DFT code's, with r²SCAN's for PBEsol. A measurement from the Fermi level is higher by that level's height over the edge. An IAO charge is an atom's charge in our DFT code's intrinsic atomic orbitals, in HSE06, without the hole. Atoms keep their numbers in the clean stack. A depth counts from the plane that divides two layers, which an interface's own atoms can lie on either side of. Interface 1 is the upper (001) face of Si under SiO₂. Interface 2 is the first interface of SiO₂ with HfO₂. Interface 3 is the second interface of SiO₂ with HfO₂. Interface 4 is the lower (001) face of Si under SiO₂. Added atoms follow the last. A change is an atom's binding energy with the defect, less its own in the clean stack. Places in Å count from the defect's centre, with z across the layers.", "mean_lines_of_the_clean_stack": [{"line": "Si 2p", "layer": "Si", "inner_atoms": 64, "of_which_a_hole_counts_in_the_mean": 1, "shift_eV": "the zero", "Si 2p binding energy from the valence edge of Si, eV": {"HSE06": 99.13, "r²SCAN": 99.28, "PBEsol": 99.59}, "standard_deviation_of_their_initial_state_shifts_in_PBEsol_eV": 0.07, "slope_of_the_layer's_initial_state_shifts_along_z_in_PBEsol_eV_per_nm": 0.03, "part of the line that is screening by the other layers, in the continuum model, eV": 0.02}, {"line": "Si 2p", "layer": "amorphous SiO₂ between interfaces 1 and 2", "inner_atoms": 9, "of_which_a_hole_counts_in_the_mean": 3, "shift_eV": {"HSE06": 3.74, "r²SCAN": 3.83, "PBEsol": 3.45}, "Si 2p binding energy from the valence edge of Si, eV": {"HSE06": 102.87, "r²SCAN": 103.11, "PBEsol": 103.04}, "standard_deviation_of_their_initial_state_shifts_in_PBEsol_eV": 0.21, "slope_of_the_layer's_initial_state_shifts_along_z_in_PBEsol_eV_per_nm": -0.34, "part of the line that is screening by the other layers, in the continuum model, eV": -0.54}, {"line": "O 1s", "layer": "amorphous SiO₂ between interfaces 1 and 2", "inner_atoms": 14, "of_which_a_hole_counts_in_the_mean": 3, "shift_eV": "the zero", "O 1s binding energy from the valence edge of Si, eV": {"HSE06": 531.96, "r²SCAN": 532.28, "PBEsol": 532.44}, "standard_deviation_of_their_initial_state_shifts_in_PBEsol_eV": 0.16, "slope_of_the_layer's_initial_state_shifts_along_z_in_PBEsol_eV_per_nm": -0.34, "part of the line that is screening by the other layers, in the continuum model, eV": -0.54}, {"line": "O 1s", "layer": "amorphous HfO₂", "inner_atoms": 27, "of_which_a_hole_counts_in_the_mean": 3, "shift_eV": {"HSE06": -1.33, "r²SCAN": -1.4, "PBEsol": -1.32}, "O 1s binding energy from the valence edge of Si, eV": {"HSE06": 530.63, "r²SCAN": 530.88, "PBEsol": 531.12}, "standard_deviation_of_their_initial_state_shifts_in_PBEsol_eV": 0.23, "slope_of_the_layer's_initial_state_shifts_along_z_in_PBEsol_eV_per_nm": 0.02, "part of the line that is screening by the other layers, in the continuum model, eV": 0.01}, {"line": "Si 2p", "layer": "amorphous SiO₂ between interfaces 3 and 4", "inner_atoms": 8, "of_which_a_hole_counts_in_the_mean": 3, "shift_eV": {"HSE06": 3.92, "r²SCAN": 4.01, "PBEsol": 3.61}, "Si 2p binding energy from the valence edge of Si, eV": {"HSE06": 103.06, "r²SCAN": 103.29, "PBEsol": 103.2}, "standard_deviation_of_their_initial_state_shifts_in_PBEsol_eV": 0.54, "slope_of_the_layer's_initial_state_shifts_along_z_in_PBEsol_eV_per_nm": -0.11, "part of the line that is screening by the other layers, in the continuum model, eV": -0.56}, {"line": "O 1s", "layer": "amorphous SiO₂ between interfaces 3 and 4", "inner_atoms": 16, "of_which_a_hole_counts_in_the_mean": 3, "shift_eV": {"HSE06": 0.06, "r²SCAN": 0.05, "PBEsol": 0.03}, "O 1s binding energy from the valence edge of Si, eV": {"HSE06": 532.02, "r²SCAN": 532.33, "PBEsol": 532.47}, "standard_deviation_of_their_initial_state_shifts_in_PBEsol_eV": 0.33, "slope_of_the_layer's_initial_state_shifts_along_z_in_PBEsol_eV_per_nm": -0.11, "part of the line that is screening by the other layers, in the continuum model, eV": -0.53}], "the_same_atoms_in_the_clean_stack": [{"atom": "O97", "place": "0.1 Å into the Si from interface 1", "bonds_angstrom": {"Si94": 1.648, "Si91": 1.66}, "bond_angles_degrees": [142], "iao_charge": -0.89, "O 1s shift, eV": {"HSE06": -1.02, "r²SCAN": -0.99, "PBEsol": -0.99}, "parts_of_PBEsol's_shift_eV": {"initial_state": 0.06, "final_state": -1.05}}, {"atom": "Si81", "place": "2.0 Å into the Si from interface 1", "bonds_angstrom": {"Si91": 2.312, "Si90": 2.314, "Si73": 2.322, "Si76": 2.335}, "iao_charge": -0.17, "Si 2p shift, eV": {"HSE06": -0.43, "r²SCAN": -0.42, "PBEsol": -0.39}, "parts_of_PBEsol's_shift_eV": {"initial_state": -0.56, "final_state": 0.17}}], "with_the_defect": [{"charge": "0", "net_spin_moment_mu_B": 0, "Fermi levels at which our DFT code's HSE06 has it lowest of the charges that stayed at the defect, in eV over the valence edge of Si where that layer comes nearest, in a gap of 1.13 eV": [0.0, 1.13], "place": "0.3 Å into the Si from interface 1", "new_bonds_angstrom": {"Si81–Sb290": 2.54, "Si88–Sb290": 2.56, "O97–Sb290": 2.01}, "atoms_with_a_hole": [{"atom": "Sb290", "which": "added", "place": "0.3 Å into the Si from interface 1", "bonds_angstrom": {"O97": 2.014, "Si81": 2.541, "Si88": 2.558}, "bond_angles_degrees": [94, 95, 102], "iao_charge": 0.61, "Sb 3d binding energy from the valence edge of Si, less that of gaseous SbH₃ from the vacuum, eV": {"HSE06": -7.37, "r²SCAN": -7.17, "PBEsol": -7.05}}, {"atom": "O97", "which": "bonded to the added Sb", "place": "0.1 Å into the amorphous SiO₂ from interface 1", "bonds_angstrom": {"Si94": 1.623, "Sb290": 2.014}, "bond_angles_degrees": [148], "iao_charge": -0.92, "O 1s shift, eV": {"HSE06": -1.93, "r²SCAN": -1.9, "PBEsol": -1.85}, "parts_of_PBEsol's_shift_eV": {"initial_state": -0.39, "final_state": -1.46}, "change_eV": {"HSE06": -0.91, "r²SCAN": -0.91, "PBEsol": -0.86}, "parts_of_PBEsol's_change_eV": {"initial_state": -0.45, "final_state": -0.41}}, {"atom": "Si81", "which": "bonded to the added Sb", "place": "2.1 Å into the Si from interface 1", "bonds_angstrom": {"Si73": 2.312, "Si90": 2.316, "Si76": 2.332, "Sb290": 2.541}, "iao_charge": -0.16, "Si 2p shift, eV": {"HSE06": -0.34, "r²SCAN": -0.34, "PBEsol": -0.32}, "parts_of_PBEsol's_shift_eV": {"initial_state": -0.38, "final_state": 0.06}, "change_eV": {"HSE06": 0.09, "r²SCAN": 0.08, "PBEsol": 0.08}, "parts_of_PBEsol's_change_eV": {"initial_state": 0.18, "final_state": -0.1}}], "near_atoms_angstrom": {"Sb290": [0.0, 0.0, 0.0], "O97": [-1.42, -1.37, 0.42], "Si81": [1.21, -1.43, -1.71], "Si88": [-1.54, 1.4, -1.49], "O129": [-1.23, 0.47, 2.66], "O272": [0.68, -1.47, 2.73], "Si94": [-2.49, -2.45, -0.13], "Si217": [-0.78, -0.97, 3.31], "O101": [2.65, -2.11, 1.03], "Si90": [2.28, -2.94, -0.31], "Si175": [-1.46, 2.06, 2.84], "Si76": [2.63, 0.07, -2.78], "O107": [-2.33, 2.63, 1.57], "Si96": [-3.01, 2.4, 0.09], "Si75": [-0.13, 2.75, -2.81], "Si119": [2.2, -2.06, 2.59], "O205": [-0.02, 2.8, 2.85]}, "PBEsol's initial-state changes of the near atoms' lines, with no hole, eV": {"O97 1s": -0.45, "Si81 2p": 0.18, "Si88 2p": 0.15, "O129 1s": 0.1, "O272 1s": 0.06, "Si94 2p": -0.22, "Si217 2p": 0.05, "O101 1s": 0.04, "Si90 2p": 0.0, "Si175 2p": 0.06, "Si76 2p": 0.01, "O107 1s": 0.03, "Si96 2p": -0.01, "Si75 2p": -0.01, "Si119 2p": 0.05, "O205 1s": 0.03}}], "agreement_of_the_functionals_on_the_changes": {"margin": 0.1, "all methods": {"on_each_atom's_sign": {"agree": 1, "disagree": 0, "too_close_to_tell": 1}, "on_each_pair's_order": {"agree": 1, "disagree": 0}}, "r²SCAN against HSE06": {"on_each_atom's_sign": {"agree": 1, "disagree": 0, "too_close_to_tell": 1}, "on_each_pair's_order": {"agree": 1, "disagree": 0}, "mean_difference": -0.005, "mean_absolute_difference_as_percent_of_the_mean_size": 1.0, "mean_absolute_difference_in_changes_between_atoms_as_percent_of_their_mean_size": 1.0}, "PBEsol against HSE06": {"on_each_atom's_sign": {"agree": 1, "disagree": 0, "too_close_to_tell": 1}, "on_each_pair's_order": {"agree": 1, "disagree": 0}, "mean_difference": 0.02, "mean_absolute_difference_as_percent_of_the_mean_size": 6.0, "mean_absolute_difference_in_changes_between_atoms_as_percent_of_their_mean_size": 6.0}}, "median minutes for one hole on 32 CPUs, with each functional starting from the last one's orbitals": {"PBEsol": 8.9, "r²SCAN": 10.8, "HSE06": 69.1}, "run_times": ["single points of the ground state in VASP, in PBEsol, then r²SCAN, then HSE06, 2 runs (288 to 289 atoms): 4,822 to 12,153 s each on 32 vCPUs (AMD EPYC).", "single points with a core hole in VASP, in PBEsol, then r²SCAN, then HSE06, 21 runs (288 to 289 atoms): 4,092 to 15,198 s each on 32 vCPUs (AMD EPYC, Intel Xeon).", "single points with a core hole and no empty bands in VASP, from PBEsol's ground state, in PBEsol, 2 runs (289 atoms): 445 to 463 s each on 32 vCPUs (AMD EPYC).", "single points with a core hole and no empty bands in VASP, from PBEsol's ground state, in PBEsol, then r²SCAN (289 atoms): 1,082 s on 32 vCPUs (AMD EPYC)."]}